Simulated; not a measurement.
{"formula": "SiS2", "space_group": "Ibam", "property": "point defect", "of": {"defect": "Si on S's site"}, "method": {"name": "r²SCAN+rVV10 supercell at one k-point, searched from several starting structures in PBEsol, corrected for its size, and set against HSE06's band edges", "program": "VASP 6.6.1, with our DFT code for the band edges and the permittivity, and pydefect 0.10.1 for the correction", "known_error": "This sort of defect wasn't checked systematically, but donors' levels deeper than 0.1 eV were 0.4 eV from measured ones on average, and anion vacancies' 0.6 eV; formation energies were 0.5 eV off for Schottky and Frenkel pairs, nearly all in halides, and a like calculation of neutral oxygen vacancies was 0.8 eV off."}, "notes": ["Charges from +2 to −2 were calculated, in a supercell of 48 atoms whose images lie 11.0 Å apart. There, at one mean-value k-point, away from Γ, VASP relaxed 15 defect structures with PBEsol, and then, with r²SCAN+rVV10, the best at each charge that the defect held. A relaxation stops, often at its first step in the second functional, once it is predicted to gain under 4 meV more in the first or 8 meV in the second, and that gain is counted. One that runs out of steps may have up to 50 meV left. The size correction (after Kumagai and Oba) uses a static permittivity of 3.7 to 7.7 by axis.", "Only the nearest neighbours are listed, so longer bonds may be left out.", "The remaining notes are on the crystal's structure and ground state.", "The crystal lies 7 meV per atom above another structure of this formula, one from the Materials Project in space group P2_1/c, whose strongest bonds, judged by their lengths, form layers.", "A real form can lie above another if it is made at high pressure or temperature. DFT can also misrank two forms, as r²SCAN puts rutile above anatase, and hcp Co above bcc.", "The gap in r²SCAN+rVV10 is typically 20 to 30% too narrow, by our tests."], "caution": "Some of these results are doubtful; see the notes after them.", "values": {"stable_charges": null, "transition_levels": null, "formation_energy_with_fermi_level_at_valence_band_top_eV": null, "formation_energy_with_fermi_level_in_mid_gap_eV": null}, "structure": {"cell": {"a": 5.537, "b": 9.543, "c": 5.524}, "sites": [["Si", "4a", 0, 0, 0.25], ["S", "8j", 0.211, 0.1184, 0]], "relaxed_in": "r²SCAN+rVV10", "starting_structure": "a measured one from the Crystallography Open Database"}, "ground_state": {"method": "r²SCAN+rVV10", "program": "our DFT code", "energy_above_hull_meV_per_atom": 7, "magnetic_order": "none"}, "notes_on_the_results": {"notes": ["The band edges are HSE06's, by our DFT code, 3.8 eV apart. Aligned by the mean electrostatic potential, HSE06's valence-band top lies 0.45 eV below r²SCAN+rVV10's, and its conduction-band bottom 0.29 eV above r²SCAN+rVV10's, whose gap is 3.10 eV with the supercell's settings. Unless it is said below, a deep level stays put while those edges move, so its depth changes by that edge's shift.", "The defect's levels aren't settled, since at a charge of +2 and 0 the whole cell rearranged. Started from the same rearrangement, the perfect supercell gains nothing that matters in PBEsol, so the rearrangement is the defect's own, and reaches too far for this cell.", "The study goes on without counting those runs of the defect, so none of the numbers below is settled. As the Fermi level rises through the gap, the defect's charge goes from +1 to 0, then −1. (+1/0) lies 1.57 eV above the valence-band top and 2.27 eV below the conduction-band bottom. (0/−1) lies 2.13 eV above the valence-band top and 1.71 eV below the conduction-band bottom.", "At a charge of −1, with one unpaired electron and 64% of the atoms' spin on one Si, it has 2 Si at 2.31 Å, where S had 2 Si at 2.13 Å, and lies 0.5 Å off the site. At a charge of 0, it has 2 Si at 2.36 Å and 1 S at 2.42 Å, where S had 2 Si at 2.13 Å, and lies 1.0 Å off the site, and one S atom has moved 1.0 Å towards the defect's site. At a charge of +1, with one unpaired electron and 58% of the atoms' spin on one Si, it has 1 S at 2.30 Å and 2 Si at 2.34 Å, where S had 2 Si at 2.13 Å, and lies 0.8 Å off the site, and one S atom has moved 1.1 Å towards the defect's site.", "Formation energy, not settled: 3.00 eV with the Fermi level in mid-gap (1.42 eV at the valence-band top and 1.28 eV at the conduction-band bottom), under the conditions of growth that favour the defect most, with chemical potentials, counted from the elements at 0 K, of 0.00 eV for Si and −1.12 eV for S, in equilibrium with elemental Si. Under the conditions that favour it least, it costs 3.36 eV more.", "At a charge of −1 the defect can capture a hole from the valence-band top, which frees 2.13 eV. Its luminescence isn't settled, since its levels aren't, so these numbers are only for information. The atoms then move, by 13.1 amu^½ Å in mass-weighted distance, and give 0.11 eV to phonons, so the emission peaks at 2.02 eV. Of that relaxation, 0.10 eV is the correction for the cell's size, mostly for the ions' polarisation beyond it. The motion and its forces are only those within the cell. They relax too little within the cell for the phonons' energy to be told from noise, but by a classical estimate the band is 0.18 eV wide at half its height at 300 K. As it came, that energy is 209 meV, for a Huang–Rhys factor of 0.5, which is only for information. The two states' parabolas cross 9.2 eV up, which is the classical barrier to capture without light. Any error in HSE06's gap passes into these energies.", "At a charge of +2 and 0 at least one starting structure didn't settle, or rearranged the whole cell, and is left out.", "These further numbers aren't settled. States at a charge of +2 and 0 aren't counted, since the whole cell rearranged. If they are counted, then by r²SCAN+rVV10's own states, at +2, +1, 0, −1 and −2, (+2/+1) lies 1.00 eV above the valence-band top, (+1/0) lies 1.17 eV above the valence-band top and (0/−1) lies 1.30 eV below the conduction-band bottom. The formation energy in mid-gap is then 2.59 eV, under the conditions of growth that favour the defect most."]}, "run_times": {"this_property": ["Our DFT code, r²SCAN single point, 2 runs (6 atoms): 6 s (72 k-points) and 8 s (245 k-points) on 4 vCPUs (AMD EPYC).", "Our DFT code, r²SCAN single point with band energies, 3 runs (6 atoms): from 6 s (72 k-points, bands at 18 k-points) to 11 s (72 k-points, bands at 97 k-points) on 4 vCPUs (AMD EPYC), summing to 24 s.", "Our DFT code, HSE06 single point with band energies (6 atoms, 32 k-points, bands at 2 k-points): 6 s on 16 vCPUs (AMD EPYC).", "Our DFT code, r²SCAN DFPT Γ-point phonons, permittivity and Born charges with their ground state (6 atoms, 72 k-points, further k-points of its own for the field's response): 10 s on 16 vCPUs (AMD EPYC).", "pydefect, finite-size charge corrections, 17 runs: 2 to 3 s each on 4 vCPUs (AMD EPYC), summing to 35 s.", "Its runs, timed or not, include those on the perfect crystal, and any on an element, but not those behind its hull of competing phases."]}}